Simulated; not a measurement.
{"formula": "KCr2ThO8", "space_group": "C2", "property": "relaxed structure and formation energy", "method": {"name": "r²SCAN+U (U = 1 eV on Cr)", "program": "our DFT code", "known_error": "On oxides and halides with a U in our tests, it missed measured formation enthalpies by 0.03 eV per atom and volumes by 1% on average. Its competing phases and elements may have used any of our builds. Put on one zero, their energies agreed within 0.13 meV per atom in nine of ten, but about one magnetic run in fifty ended in another state."}, "notes": ["A learned potential took the relaxation's first steps, and DFT finished it. No distortion of lower symmetry was looked for, except any that an order of spins or orbitals brings, so the crystal may be unstable against one.", "The values with spin–orbit coupling rest on a further run, with no atom moved and the spins started along c. All the others leave it out. In our tests on ThN and ThTe, the coupling raised the formation energy by 0.01 eV per atom in our DFT code, but by 0.06 and 0.03 in VASP.", "The hull is built from a list of measured and predicted phases of these elements, in the same method. Most of those were relaxed by a learned potential and then loosely by DFT, which in a few left the potential's cell as it was.", "The energies of the metals with a U, and of O₂, F₂ and Cl₂, each have a shift that is fitted to measured formation enthalpies.", "The states at the Fermi level are averaged over about 0.1 eV.", "A label such as O1 counts that element's sites, in the structure's order.", "The formation energy is relative to bcc K, Cr's fitted energy, fcc Th and O₂'s fitted energy.", "Our list of phases has no other structure of this formula, so none was compared.", "Thorium has no stable isotope, so this crystal is radioactive.", "r²SCAN+U can choose the wrong magnetic order, or give one to a crystal that really has none."], "caution": "Some of these results are doubtful; see the notes after them.", "values": {"formation_energy_eV_per_atom": -2.387, "energy_above_hull_meV_per_atom": 107, "band_gap_eV": 0.0, "states_at_fermi_level_per_eV_per_atom": 0.39, "unenhanced_sommerfeld_coefficient_mJ_per_K2_per_mol_of_atoms": 0.92, "density_g_per_cm3": 3.78, "volume_Å3_per_atom": 18.41, "magnetic_order": "ferromagnetic", "kind_of_order_is_decided_in_this_method": false, "net_moment_μB_per_formula_unit": 1.0, "formation_energy_with_spin_orbit_eV_per_atom": -2.388, "band_gap_with_spin_orbit_eV": 0.0, "states_at_fermi_level_with_spin_orbit_per_eV_per_atom": 0.39, "dimensions_of_bonding": 3, "is_polar": true, "nearest_neighbours_Å": {"Cr–O": 1.59, "Th–O": 2.27, "K–O": 2.89}, "neighbours": {"K": "10 O at 2.89 to 3.34 Å [2 more O at 3.63 Å]", "Cr": "4 O (1 at 1.59, 1 at 1.68 and 2 at 1.70 Å) [CrO₄ tetrahedron]", "Th": "6 O (2 at 2.27, 2 at 2.28 and 2 at 2.32 Å) [ThO₆ octahedron, angles 83 to 98°]", "O1, O2 and O4": "1 Cr at 1.68 to 1.70 Å, 1 Th at 2.27 to 2.32 Å and 1 K at 2.89 to 2.95 Å", "O3": "1 Cr at 1.59 Å and 2 K at 3.11 and 3.34 Å"}, "shortest_distances_of_other_pairs_Å": {"K–Cr": 3.65, "K–Th": 3.79, "Cr–Th": 3.93}, "lowest_mixture_of_other_formulas": [{"formula": "KCr3O8", "space_group": "C2/m", "share_of_atoms": 0.5, "formation_energy_eV_per_atom": -1.953, "structure_is_from": "the Materials Project"}, {"formula": "ThO2", "space_group": "Fm-3m", "share_of_atoms": 0.25, "formation_energy_eV_per_atom": -4.293, "structure_is_from": "the Materials Project"}, {"formula": "K2Cr2O7", "space_group": "C2/c", "share_of_atoms": 0.229, "formation_energy_eV_per_atom": -1.938, "structure_is_from": "the Materials Project"}, {"formula": "O2", "share_of_atoms": 0.021}], "energy_above_that_mixture_meV_per_atom": 107}, "structure": {"cell": {"a": 10.03, "b": 5.813, "c": 7.578, "beta": 90.08}, "sites": [["K", "2a", 0, 0, 0], ["Cr", "4c", 0.1657, 0.5275, 0.2294], ["Th", "2b", 0, 0.0281, 0.5], ["O", "4c", 0.0868, 0.2885, 0.2989], ["O", "4c", 0.0869, 0.7614, 0.3137], ["O", "4c", 0.1689, 0.5519, 0.02], ["O", "4c", 0.1764, 0.0263, 0.6904]], "relaxed_in": "r²SCAN+U (U = 1 eV on Cr)", "before_relaxation": {"source": "a calculated one from the Alexandria database", "space_group": "P-3m1", "cell": {"a": 5.891, "c": 7.789}, "sites": [["K", "1a", 0, 0, 0], ["Cr", "2d", "1/3", "2/3", 0.2395], ["Th", "1b", 0, 0, 0.5], ["O", "2d", "1/3", "2/3", 0.0309], ["O", "6i", 0.175, 0.825, 0.315]]}}, "notes_on_the_results": {"notes": ["One compound that might be among its lowest competing phases, K₂Cr₇Th₃O₃₈ (space group Ama2, with 100 atoms in its primitive cell), went uncalculated, so the energy above the hull may be too low.", "The crystal's relaxation began in space group P-3m1 with 12 atoms in the primitive cell, and didn't keep that symmetry.", "Through its 4 O, Cr shares corners with 3 Th. Through its 6 O, Th shares corners with 6 Cr. That count leaves out K.", "The magnetic order is undecided, since the lowest states are too close to rank with confidence.", "Occupations of the d shells' natural orbitals, out of 1 for each spin, with U = 1 eV on Cr: Cr, majority 0.71, 0.45, 0.44, 0.43, 0.40 and minority 0.42, 0.40 × 2, 0.36, 0.32.", "The electrons with a U may settle in several states, and this is the lowest that a search found in this cell.", "Its Fermi level lies about 0.3 eV above a gap of about 2.3 eV, with 1 electron between them for every 12 atoms.", "The crystal comes out as a metal with its U, which suits insulators: a U favours moments, and an order of charges or orbitals that would open a gap can be missed."]}, "run_times": {"relaxation_and_ground_state": ["The learned potential PET-OMat, first guess at the structure, which DFT may not use (12 atoms): 9 s on 4 vCPUs (AMD EPYC).", "Our DFT code, r²SCAN+U single point, 2 runs (12 atoms, 48 k-points, spin-polarised): 24 to 29 s each on 4 vCPUs (Intel Xeon).", "Our DFT code, r²SCAN+U search for the lowest filling of the orbitals, 3 runs (12 atoms, 18 k-points, spin-polarised, light settings): 25 s to 8.4 min each on 4 vCPUs (Intel Xeon), summing to 13 min.", "Our DFT code, r²SCAN+U single point, 13 runs (12 atoms): from 14 s (84 k-points, light settings) to 92 s (90 k-points, spin-polarised, light settings) on 4 vCPUs (Intel Xeon), summing to 8.4 min.", "Our DFT code, r²SCAN+U single point, 19 runs (spin-polarised): from 16 s (12 atoms, 144 k-points, light settings) to 36 min (48 atoms, 128 k-points) on 16 vCPUs (Intel Xeon), summing to 55 min.", "Our DFT code, r²SCAN+U relaxation, 5 runs (spin-polarised): from 43 s (12 atoms, 180 k-points, 7 steps) to 2.5 min (12 atoms, 240 k-points, 11 steps) on 16 vCPUs, summing to 7.7 min.", "Our DFT code, r²SCAN+U single point with band energies, 2 runs (12 atoms, 512 k-points, spin-polarised): 52 s (bands at 283 k-points) and 67 s (bands at 23 k-points) on 16 vCPUs.", "Our DFT code, r²SCAN+U single point with density of states (12 atoms, 90 k-points, 720-point k-mesh for the density of states, spin-polarised): 39 s on 16 vCPUs (Intel Xeon).", "Our DFT code, r²SCAN+U+SOC single point with density of states (12 atoms, 90 k-points, 720-point k-mesh for the density of states): 7.6 min on 16 vCPUs (Intel Xeon).", "Together these used 21 vCPU-hours."]}}